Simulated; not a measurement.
{"formula": "CsPu3O9", "space_group": "Cmmm", "property": "magnetic ground state among collinear orders", "method": {"name": "r²SCAN", "program": "dft", "known_error": "On compounds of Ce, Yb and the actinides in our tests, it told rightly whether a magnet has a net moment or is an antiferromagnet in 29 of 41, and gave moments to 30 of 43 that have no magnetic order."}, "notes": ["The moments are spins alone, and a site's is that within a sphere whose radius is about 0.4 of its atom's shortest bond.", "A label such as Pu2 counts that element's sites, in the structure's order.", "A partly filled 5f shell has several states in r²SCAN, and a calculation can end in one that is up to 0.1 eV per atom above the lowest, with another gap and another ranking of the magnetic orders. An order of the 5f electrons can distort a crystal far more here than it really does: in our tests it strained a cubic one by 3.5%.", "The moments on plutonium are the spins alone, without the orbital moment, which opposes the spin and is usually as large or larger. The real moments on plutonium, and their order, may be quite different, or they may vanish.", "r²SCAN puts the filled 5f levels of plutonium too high and the empty ones too low, so the real gap may be much wider than r²SCAN's, as it was by 1.5 to 2 eV in our tests of three dioxides."], "caution": "Some of these results are doubtful; see the notes after them.", "values": {"magnetic_order": "antiferromagnetic", "kind_of_order_is_decided_in_this_method": true, "net_moment_μB_per_formula_unit": 0.0, "site_moments_μB": {"Pu2": [2.69, -2.69], "Pu1": [1.07, -1.07], "O3": [0.08, -0.08]}, "list_of_orders": [{"order": "the ground state's order (spins opposed in none of the Pu2–Pu2 pairs at 3.93 Å, all of the Pu1–Pu2 pairs at 4.01 Å, all of the Pu2–Pu2 pairs at 4.13 Å, all of the Pu1–Pu1 pairs at 4.13 Å and none of the Pu2–Pu2 pairs at 7.00 Å)", "energy_meV_per_magnetic_atom": -15.5}, {"order": "spins opposed in none of the Pu2–Pu2 pairs at 3.93 Å, half of the Pu1–Pu2 pairs at 4.01 Å, all of the Pu2–Pu2 pairs at 4.13 Å, all of the Pu1–Pu1 pairs at 4.13 Å and all of the Pu2–Pu2 pairs at 7.00 Å", "energy_meV_per_magnetic_atom": -13.0}, {"order": "spins opposed in none of the Pu2–Pu2 pairs at 3.93 Å, none of the Pu1–Pu2 pairs at 4.01 Å, all of the Pu2–Pu2 pairs at 4.13 Å, all of the Pu1–Pu1 pairs at 4.13 Å and none of the Pu2–Pu2 pairs at 7.00 Å", "energy_meV_per_magnetic_atom": -12.1}, {"order": "parallel spins", "energy_meV_per_magnetic_atom": 0}]}, "structure": {"cell": {"a": 7.842, "b": 14.016, "c": 4.131}, "sites": [["Cs", "2a", 0, 0, 0], ["Pu", "2c", 0.5, 0, 0.5], ["Pu", "4f", 0.25, 0.25, 0.5], ["O", "2b", 0.5, 0, 0], ["O", "4e", 0.25, 0.25, 0], ["O", "4j", 0, 0.1994, 0.5], ["O", "8q", 0.1793, 0.4036, 0.5]], "relaxed_in": "r²SCAN", "starting_structure": "a calculated one from the Alexandria database"}, "ground_state": {"method": "r²SCAN", "program": "dft", "energy_above_hull_meV_per_atom": null}, "notes_on_the_results": {"notes": ["By their coarse meshes of k-points, the list's energies can be several meV off.", "The crystal's relaxation began in space group P6/mmm with 13 atoms in the primitive cell, and didn't keep that symmetry.", "Spins are parallel out to 3.92 Å, and opposed in all of the Pu1–Pu2 pairs at 4.02 Å and in all of the Pu1–Pu1 pairs at 4.13 Å. The pairs that O bridges at over 140° are Pu–O–Pu at 3.92 Å (140°), all parallel; and Pu–O–Pu at 4.02 Å (148°) and 4.13 Å (180°), all opposed.", "This is the lowest state found from 11 collinear starts. The list's distances and energies, per Pu, are from rougher runs with fewer k-points, on the structure relaxed from parallel spins. With the two compared states relaxed and with the full k-points, this state lies 16.0 meV per Pu below parallel spins. The list leaves out further states, from −7.5 up.", "The f electrons can settle in several states here, and a plain start needn't reach the lowest. So after a first relaxation and search of the magnetic orders, the DFT code searched for it, on coarse settings and with no symmetry imposed. The r²SCAN structure and order were then found again, starting from that search's orbitals, which may have less symmetry than the structure that is given. A lower state may still exist, as in a larger cell. The starts and orders that this record tells of are the second search's. Each search of the orbitals was also tried with a negligible U, of 10⁻⁶ eV, which can change where it ends. The crystal isn't compared with competing phases, since their orbitals weren't searched in that way. The ground state wasn't run with spin–orbit coupling, since such a run can't be started from chosen orbitals here."]}}